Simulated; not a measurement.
{"formula": "Ni3PtGa2", "space_group": "Cmmm", "property": "orbital make-up of the electronic states", "method": {"name": "r²SCAN, with Löwdin's projections of the states", "program": "our DFT code", "known_error": "In our tests on 61 crystals, our DFT code and VASP agreed within 0.05 eV on a centre and 1 point on a share nine times in ten, but another choice of orbitals often changes a share by 10 to 60% of itself, and typically moves a centre by 0.1 eV, or by 0.3 for an early metal's d and 0.7 for a metal's p."}, "notes": ["Our DFT code projects the states on free atoms' orbitals, made orthogonal by Löwdin's method, and our own script averages over energy, so counts and shares are approximate.", "A shell's centre is the mean energy of the middle 80% of its filled states, over all its element's atoms, and its marks are the means around their 10% and 90% points. Its count includes its share of the bonds, so a formally empty shell has one too.", "Energies are from the Fermi level, and states are counted down to −12 eV, or −17 for Ga 4s and Ga 4p. A shell may have gaps between its marks, so its centre is a mean and needn't be a level. Weight in a distant band can pull a mark far out, and the centre too.", "Densities of states are of both spins, and are converged to about 5%, except beside narrow peaks and in dips. Those at the Fermi level are averaged over about 0.1 eV, so beside a steep edge they take in its tail.", "The rest of the states lies in shells that aren't named, such as most elements' outer s, or in no orbital, as between the atoms. Most metals' empty p shells aren't projected on, so their neighbours' counts and shares take in part of that weight.", "These states are calculated without spin–orbit coupling, which would split Pt 5d."], "structure": {"cell": {"a": 3.75, "b": 11.175, "c": 3.532}, "sites": [["Ni", "2a", 0, 0, 0], ["Ni", "4i", 0, 0.326, 0], ["Pt", "2c", 0.5, 0, 0.5], ["Ga", "4j", 0, 0.161, 0.5]], "relaxed_in": "r²SCAN", "starting_structure": "a calculated one from the Alexandria database"}, "values": {"filled_shells": {"Ni 3d": {"electrons_per_atom": 8.9, "centre_eV": -1.81, "lower_mark_eV": -3.8, "upper_mark_eV": -0.7}, "Pt 5d": {"electrons_per_atom": 9.0, "centre_eV": -3.83, "lower_mark_eV": -5.8, "upper_mark_eV": -1.0}, "Ga 4s": {"electrons_per_atom": 1.2, "centre_eV": -7.57, "lower_mark_eV": -10.4, "upper_mark_eV": -2.5}, "Ga 4p": {"electrons_per_atom": 2.4, "centre_eV": -4.62, "lower_mark_eV": -8.6, "upper_mark_eV": -1.6}}, "states_at_the_fermi_level_per_eV_per_atom": 0.44, "mean_states_per_eV_per_atom_in_ranges_from_the_fermi_level": {"−1.5 to 0 eV": 1.65, "−0.3 to 0 eV": 0.55, "0 to 0.3 eV": 0.4, "0 to 1.5 eV": 0.39}, "shares_at_the_fermi_level_percent": {"Ni 3d": 62, "Pt 5d": 14, "Ga 4p": 12, "Ga 4s": 5, "the rest": 7}, "states_at_the_fermi_level_per_eV_per_atom_of_its_element": {"Ni 3d": 0.55, "Pt 5d": 0.37, "Ga 4s": 0.063, "Ga 4p": 0.16}}, "ground_state": {"method": "r²SCAN", "program": "our DFT code", "energy_above_hull_meV_per_atom": 60, "magnetic_order": "none"}, "notes_on_the_results": {"notes": ["Within 1.5 eV of the Fermi level the density of states, per eV and atom and averaged over about 0.1 eV, is highest (3.04) at −1.35 eV. It stays above half of that from −1.73 to −0.78 eV, which reaches beyond those 1.5 eV. Within 1.5 eV of the Fermi level it is lowest (0.27) at +1.15 eV."]}, "run_times": {"this_property": ["Our DFT code, r²SCAN single point with density of states (6 atoms, 10×10×10 k-mesh, 19×19×19 k-mesh for the density of states): 23 s on 16 vCPUs (AMD EPYC)."]}}